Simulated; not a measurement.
{"material": "amorphous Sn₅₁Al₃₀Ga₁₉ oxide", "nominal_atomic_percent": {"Al": 10.89, "Ga": 6.9, "O": 63.7, "Sn": 18.51}, "how_its_cells_were_made": "The learned potential PET-MAD-S 1.6 cooled 6 melts of about 101 atoms (starting temperature 3300 to 3800 K) at 74 to 84 K/ps, with its pressure corrected to DFT's, to 45% of their starting temperature, and then to 300 K in a few ps. VASP, in r²SCAN+rVV10 without spin, then relaxed each glass's atoms and volume at 0 K. Springs kept the hot anions from pairing. So fast a quench leaves more disorder than a real glass has, and the composition may really crystallise or unmix.", "cell": "Number 1 of 6. One cell's values scatter about the glass's.", "atoms_in_the_cell": {"Al": 11, "Ga": 7, "O": 65, "Sn": 19}, "structure": {"method": "A learned potential's quench, last relaxed in r²SCAN+rVV10 by our DFT code.", "cubic_cell_side_angstrom": 10.651, "positions_angstrom": {"Al": [[6.49, 8.79, 5.19], [9.81, 6.61, 8.94], [1.43, 8.91, 8.0], [5.95, 4.79, 5.48], [7.79, 8.55, 8.38], [7.66, 6.69, 6.35], [6.81, 0.95, 8.43], [3.11, 8.34, 5.18], [0.4, 4.1, 9.6], [1.42, 0.01, 5.44], [6.16, 3.28, 9.93]], "Ga": [[8.93, 2.29, 0.79], [2.89, 1.18, 0.83], [2.6, 8.29, 0.01], [3.58, 3.29, 5.19], [4.62, 2.96, 2.27], [7.06, 7.95, 0.96], [1.29, 2.33, 3.3]], "O": [[8.49, 4.07, 1.57], [6.04, 3.34, 1.1], [1.66, 0.95, 2.15], [2.64, 9.81, 4.11], [4.68, 0.85, 1.62], [7.83, 1.71, 4.59], [3.66, 6.88, 0.13], [7.81, 4.8, 5.92], [10.65, 3.31, 0.56], [4.68, 8.52, 6.09], [2.09, 6.87, 5.02], [4.9, 4.63, 9.69], [5.56, 10.6, 9.44], [5.54, 3.11, 6.03], [2.91, 3.02, 6.99], [8.1, 9.33, 4.08], [8.18, 1.96, 7.7], [9.11, 8.07, 9.59], [6.58, 6.34, 0.22], [0.17, 7.74, 3.12], [7.85, 1.18, 1.96], [3.94, 7.71, 3.58], [1.86, 1.73, 4.98], [4.27, 5.03, 4.92], [0.11, 10.39, 4.26], [9.94, 10.11, 1.91], [6.05, 8.1, 8.87], [2.49, 3.73, 3.58], [1.76, 5.59, 1.81], [7.39, 4.3, 9.09], [5.73, 9.09, 1.54], [10.18, 5.07, 7.98], [1.34, 4.55, 5.78], [8.0, 6.86, 2.14], [2.08, 4.42, 9.47], [9.48, 6.94, 5.72], [6.17, 0.24, 6.85], [5.93, 5.96, 6.9], [0.04, 2.75, 8.44], [4.54, 5.07, 2.15], [10.32, 5.68, 10.37], [8.16, 10.3, 8.53], [9.78, 0.97, 10.35], [2.89, 9.52, 1.42], [4.54, 2.13, 3.92], [3.54, 0.27, 7.16], [5.48, 2.32, 8.61], [7.27, 1.79, 10.19], [5.66, 10.16, 4.25], [9.71, 3.2, 5.89], [0.4, 0.82, 6.74], [8.13, 6.6, 8.11], [1.8, 9.11, 6.3], [10.04, 2.36, 3.22], [7.45, 8.49, 6.65], [7.02, 7.08, 4.67], [0.84, 8.53, 0.54], [2.52, 1.05, 9.74], [7.85, 9.49, 0.42], [9.78, 5.29, 3.55], [6.79, 4.33, 3.75], [3.29, 3.02, 1.0], [0.62, 7.31, 7.98], [0.29, 9.9, 8.84], [2.97, 8.78, 8.88]], "Sn": [[6.44, 0.26, 0.68], [1.06, 9.48, 2.57], [9.87, 9.6, 10.62], [0.91, 2.79, 6.53], [8.98, 7.48, 3.81], [0.61, 6.25, 6.25], [9.81, 0.85, 8.32], [9.0, 0.39, 3.47], [4.32, 9.61, 2.82], [10.39, 5.08, 1.63], [3.63, 1.81, 8.36], [6.73, 5.1, 1.87], [3.26, 4.97, 0.28], [5.95, 1.34, 5.21], [6.13, 6.03, 8.88], [3.05, 5.79, 3.48], [4.72, 9.44, 7.9], [8.69, 3.64, 4.2], [8.61, 3.87, 7.52]]}}, "density": {"method": "The volume that VASP's r²SCAN+rVV10 gave after the learned potential's quench.", "known_error": "It was 4% from the measured density (root mean square) in 45 oxide glasses and dense films.", "g_per_cm3": 5.61}, "thermal_conductivity": {"method": "Calculated by the harmonic theory of Allen and Feldman, in r²SCAN+rVV10 without spin, by our plane-wave PAW DFT code. That relaxed the cell's atoms again at its volume, to 0.003 eV/Å, and found its force constants by perturbation theory, at 500 eV and Γ. They were interpolated to 4×4×4 wavevectors, with the long-ranged forces of the Born charges. A mode's diffusivity sums its couplings to the others by the heat flux, and we gave that sum's delta function a Gaussian's standard deviation of 1.2 meV, which is four spacings of the lower half of the modes. The modes have Bose–Einstein statistics, and the structure is frozen at every temperature. Anharmonicity, the long free paths of sound waves, any electrons' heat and a film's interfaces are left out.", "known_error": "It usually reads low, and it failed its check on films. For about 55 bulk oxide glasses at room temperature, it gave a median 0.8 of the measured value, and 0.65 to 1.1 for eight in ten. About a quarter of those were measured as diffusivities, which we multiplied by our own heat capacities. For 19 oxide and nitride films the median was 0.8 too, but that range was 0.5 to 1.6, and it predicted the changes between one laboratory's films no better than assuming none. In–Zn and In–Ga–Zn oxides read 0.45 to 0.75, and no oxide of Hf or Zr could be checked. Other temperatures are nearly unchecked, and the cold values can be much lower still, as Si₃N₄'s was at 100 K.", "at_300_k_w_per_m_k": 0.862, "along_x_y_and_z_at_300_k_w_per_m_k": [0.814, 0.901, 0.871], "by_temperature_w_per_m_k": {"100 K": 0.423, "150 K": 0.588, "200 K": 0.709, "250 K": 0.798, "300 K": 0.862, "400 K": 0.943, "500 K": 0.989, "600 K": 1.02}}, "dielectric_response": {"method": "Perturbation theory in r²SCAN+rVV10 by our DFT code, on a shifted 2×2×2 mesh, with the ions' part from the harmonic modes at Γ. One soft mode can dominate that part in a cell.", "known_error": "These weren't themselves checked against measurements. In 356 oxide cells both constants were a median 2% above those of a method in VASP, whose static constant erred by about 25% against measured oxides. That one was 1.6 to 1.8 times too high for five of nine films with much La or Zr, and only 0.4 to 0.6 of the four highest measured constants, those of Nb₂O₅, SrTa₂O₆, LaLuO₃ and a bismuth borate.", "electronic_dielectric_constant": 3.85, "static_dielectric_constant": 14.8, "mean_born_charges_e": {"Al": 2.98, "Ga": 3.03, "O": -2.01, "Sn": 4.04}}, "run_times": ["r²SCAN+rVV10 relaxation, perturbation theory with a field and Allen–Feldman sums in our DFT code (102 atoms): 530 s on 16 vCPUs (AMD EPYC)."]}